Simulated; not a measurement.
{"formula": "Zr2Ru5AlB2", "space_group": "P4/mbm", "property": "Bader charges", "method": {"name": "r²SCAN, with Bader's analysis of the density", "program": "our DFT code", "known_error": "In our tests on over 100 crystals, our DFT code's and VASP's mean charges of an element differed by 0.01 e in the median, and by about 0.3 e at most, in perchlorates, where our DFT code's match a calculation with all the electrons."}, "notes": ["Sites are numbered by element in the order of the structure's list, and are given only where an element's atoms differ by 0.05 e or more.", "A Bader charge is not an oxidation state: in a salt it's usually smaller, and in an alloy it also counts how the atoms share the space.", "Our own script averages the atoms' charges, and gives any maximum of the density on a bond between two like atoms of a non-metal or metalloid to those atoms.", "Electrons between the atoms, as in an electride, count as an atom's unless the density has a maximum there."], "structure": {"cell": {"a": 9.322, "c": 3.063}, "sites": [["Zr", "4g", 0.1754, 0.6754, 0], ["Ru", "2c", 0, 0.5, 0.5], ["Ru", "8j", 0.0705, 0.2154, 0.5], ["Al", "2a", 0, 0, 0], ["B", "4g", 0.3755, 0.8755, 0]], "relaxed_in": "r²SCAN", "starting_structure": "a calculated one from the Alexandria database"}, "values": {"mean_charges_e": {"Zr": 1.7, "Ru": -0.9, "Al": 1.79, "B": -0.35}, "charges_of_unlike_sites_e": {"Ru1": -0.51, "Ru2": -0.99}, "mean_basin_volumes_Å3": {"Zr": 12.2, "Ru": 17.4, "Al": 6.2, "B": 7.7}}, "ground_state": {"method": "r²SCAN", "program": "our DFT code", "energy_above_hull_meV_per_atom": 0, "magnetic_order": "none"}, "run_times": {"this_property": ["Our DFT code, r²SCAN single point with Bader charges (20 atoms, 324 k-points): 20 s on 16 vCPUs (AMD EPYC)."]}}